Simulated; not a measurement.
{"formula": "Ba4SrIn6", "space_group": "P-6m2", "property": "magnetic ground state among collinear orders", "method": {"name": "r²SCAN", "program": "dft", "known_error": "On metals with no moment on V to Ni or in an f shell in our tests, it told rightly whether a magnet has a net moment or is an antiferromagnet in 4 of 7, gave moments to 7 of 18 that have no magnetic order, and made weak magnets' moments several times too large. Its competing phases and elements may have used any of our builds. Put on one zero, their energies agreed within 0.13 meV per atom in nine of ten, but about one magnetic run in fifty ended in another state."}, "notes": ["The moments are spins alone, and a site's is that within a sphere whose radius is about 0.4 of its atom's shortest bond.", "A label such as Ba1 counts that element's sites, in the structure's order."], "caution": "Some of these results are doubtful; see the notes after them.", "values": {"magnetic_order": "antiferromagnetic", "kind_of_order_is_decided_in_this_method": true, "net_moment_μB_per_formula_unit": 0.0, "site_moments_μB": {"Ba1": [0.03, -0.03], "In1": [0.19, -0.19]}, "list_of_orders": [{"order": "the ground state's order (spins opposed in none of the In1–In1 pairs at 6.35 Å and all at 11.37 Å)", "energy_meV_per_magnetic_atom": -17.2}, {"order": "spins opposed in 2/3 of the In1–In1 pairs at 6.35 Å and all at 11.37 Å", "energy_meV_per_magnetic_atom": -15.7}, {"order": "spins opposed in 2/3 of the In1–In1 pairs at 6.35 Å and none at 11.37 Å", "energy_meV_per_magnetic_atom": -11.5}, {"order": "parallel spins", "energy_meV_per_magnetic_atom": -7.1}, {"order": "no moments", "energy_meV_per_magnetic_atom": 0}]}, "structure": {"cell": {"a": 6.348, "c": 11.373}, "sites": [["Ba", "2g", 0, 0, 0.3242], ["Ba", "2h", "1/3", "2/3", 0.1963], ["Sr", "1e", "2/3", "1/3", 0], ["In", "1a", 0, 0, 0], ["In", "2i", "2/3", "1/3", 0.2972], ["In", "3k", 0.4915, 0.5085, 0.5]], "relaxed_in": "r²SCAN", "starting_structure": "a calculated one from the Open Quantum Materials Database"}, "ground_state": {"method": "r²SCAN", "program": "dft", "energy_above_hull_meV_per_atom": 45}, "notes_on_the_results": {"notes": ["By their coarse meshes of k-points, the list's energies can be several meV off.", "Spins are parallel out to 11.00 Å, and opposed in all of the In1–In1 pairs at 11.37 Å and in none at 12.70 Å. The spins form alternating (001) layers, 11.4 Å apart. Only some starts reach its moments, and DFT often gives such a metal moments that the real one lacks, so this one's may not be real.", "This is the lowest state found from five collinear starts. The list's distances and energies, per magnetic atom, are from rougher runs with fewer k-points, on the structure relaxed from parallel spins. With the two compared states relaxed and with the full k-points, this state lies 8.2 meV per magnetic atom below the state without moments. The atoms that count as magnetic here are 1/6 of the In."]}}